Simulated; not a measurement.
{"title": "Diffusion of Al through ZrN, by Zr vacancies", "series": ["Al in conducting nitrides, on a metal's site", "Guests in ZrN, on the Zr site"], "method": "Plane-wave PAW DFT in our DFT code, in a neutral periodic cell of the ideal crystal, of fixed size, at 0 K, with no zero-point energy or spin–orbit coupling. The learned potential PET-OMat-S 1.0 proposed starting structures, and gives none of the values. r²SCAN relaxed them with quicker settings: a 2×2×2 k-mesh, a smearing of 0.2 eV, coarser grids, larger cores for a host's late metals, and plane waves that fade out around 390 eV. r²SCAN's energies are single points at those structures, on a 6×6×6 mesh (interpolated from a coarser one) with that cutoff at 510 eV and a search for lower electronic and magnetic states, and are extrapolated from a smearing of 0.1 eV to none. PBEsol, RPBE and optB86b-vdW gave single points on the coarse mesh, with spin only where r²SCAN has moments and with those structures stretched to each one's own lattice, and take r²SCAN's correction for the mesh. HSE06 did likewise at r²SCAN's lattice, for r²SCAN's lowest form and highest saddle alone, though a hybrid on so coarse a mesh is unreliable in a conductor.", "search": "The potential found 3 forms and tried 26 paths between them. r²SCAN then made 4 relaxations, screened the saddles that could matter by single points, and made 3 climbing-image elastic bands, from bent starts. No saddle's vibrations were calculated. The search allows one vacancy, within 5.9 Å of the guest, and at most one host atom on a wrong site, so it leaves out clusters of vacancies. This is diffusion through the perfect lattice, while in a real film grain boundaries are often much faster.", "definitions": "The migration barrier is the highest saddle of the lowest path found on which the guest can travel without end, over the defect's lowest form. The pair has to travel as a whole, so the vacancy must also get round the guest, or leave it and come back. A binding energy is positive where the two attract. The activation energies are the highest saddle over the lone guest on its site, with and without the cost of making the vacancy, and hold at low temperature while few guests are paired. But where a vacancy costs less than the binding energy, most guests on these sites are paired in equilibrium, so the one with equilibrium vacancies counts from the pair, and equals the migration barrier. Clusters aren't allowed for. A guest that prefers another sort of site has to pay that difference too. A removed host atom goes to a reservoir at either of two limits. Each is where the host meets that pure element (hexagonal close-packed Zr; N₂ gas) or, if that comes first, where the other element's vacancies cost nothing. Each method has its own limits, which are named as in r²SCAN. These are outer bounds, which ignore antisites, the host's other compounds and any that the guest would form. A relaxation volume is by how much the defect would swell a free crystal, and directions are on the conventional cell's three axes.", "known_errors": "Against measurements, the main method's activation energies with equilibrium vacancies, taken at a pure element's chemical potential or midway between the two and not at these records' narrower limits, were 51% off on average (2.25 eV, and at worst 101% too high, for Mo in MoSi₂) for 10 cases in TiC, ZrC, NbC, NiAl, MoSi₂, TiSi₂, CoSi₂ and TiN, and 9 were too high. That misses our mark for the values. The other functionals erred alike. The cell's size and the search's limits explain a part. The rest, which wasn't tested, is probably that real samples are off stoichiometry, and diffuse by clusters of defects or along boundaries. So diffusion in a real film may be many decades faster. The barrier wasn't checked apart from the other terms. In tests, a final mesh 1.6 times as dense moved 9 barriers by 0.01 eV on average (0.4% of their size, and 0.03 eV at most), and 21 vacancies' formation energies by 0.03 eV on average (1.4% of their size, and 0.13 eV at most). Cells of twice the size moved 14 barriers by 0.09 eV on average (3.0% of their size, and 0.39 eV at most), and 12 vacancies' formation energies by 0.07 eV on average (2.3% of their size, and 0.29 eV at most). VASP in our DFT code's place moved 7 barriers by 0.01 eV on average (0.3% of their size, and 0.02 eV at most), and 4 vacancies' formation energies by 0.01 eV on average (0.3% of their size, and 0.02 eV at most). The search can miss a lower path or form. Of 53 routes that a test searched again, twice as hard and with other potentials, 4 ended with a saddle or a resting form over 0.1 eV lower, and 2 with one that much higher, by up to 23% of the barrier. Binding energies are less sure in proportion. The denser mesh moved 7 of them by 0.03 eV on average (9% of their size, and 0.06 eV at most), and the larger cells moved 10 by 0.04 eV (10%, and 0.14 eV at most).", "host": {"name": "ZrN", "structure": "rock salt", "space_group": "Fm-3m (225)", "r²SCAN lattice constants, Å": [4.586, 4.586, 4.586], "r²SCAN bulk modulus, GPa": 262, "supercell": "128 sites, at least 12.97 Å from their images", "formation energy, eV per atom": {"r²SCAN": -1.94, "PBEsol": -1.94, "RPBE": -1.54, "optB86b-vdW": -1.95}, "r²SCAN mean Bader charges, e": {"Zr": 1.98, "N": -1.98}, "r²SCAN chemical potentials, in eV from the pure elements'": {"Zr-rich (where N vacancies cost nothing)": {"Zr": -0.4, "N": -3.48}, "N-rich (where Zr vacancies cost nothing)": {"Zr": -2.62, "N": -1.26}}}, "values": {"migration barrier, eV": {"r²SCAN": 4.01, "PBEsol": 4.18, "RPBE": 3.68, "optB86b-vdW": 4.08, "HSE06": 4.04}, "vacancy's formation energy, eV": {"against pure Zr": {"r²SCAN": 2.62, "PBEsol": 3.44, "RPBE": 2.42, "optB86b-vdW": 3.21}, "Zr-rich (where N vacancies cost nothing)": {"r²SCAN": 2.22, "PBEsol": 2.97, "RPBE": 1.97, "optB86b-vdW": 2.82}, "N-rich (where Zr vacancies cost nothing)": {"r²SCAN": 0.0, "PBEsol": 0.0, "RPBE": 0.0, "optB86b-vdW": 0.0}}, "activation energy with equilibrium vacancies, eV": {"Zr-rich (where N vacancies cost nothing)": {"r²SCAN": 5.93, "PBEsol": 6.88, "RPBE": 5.39, "optB86b-vdW": 6.63}, "N-rich (where Zr vacancies cost nothing)": {"r²SCAN": 4.01, "PBEsol": 4.18, "RPBE": 3.68, "optB86b-vdW": 4.08}}, "binding energy of the lowest pair, eV": {"r²SCAN": 0.3, "PBEsol": 0.27, "RPBE": 0.26, "optB86b-vdW": 0.27}, "activation energy at a fixed concentration of vacancies, eV": {"r²SCAN": 3.72, "PBEsol": 3.9, "RPBE": 3.42, "optB86b-vdW": 3.81}, "r²SCAN binding energy of a pair 5.62 Å apart, partly with the quicker settings, eV": -0.04, "the path's highest hop that moves the guest": {"in which": "the guest moves 2.75 Å", "its top over the lowest pair, eV": {"r²SCAN": 1.88, "PBEsol": 2.01, "RPBE": 1.73, "optB86b-vdW": 1.92}}, "directions": "That barrier is for travel in all three dimensions.", "agreement": "r²SCAN, PBEsol, RPBE and optB86b-vdW put the migration barrier from 3.68 to 4.18 eV, a spread of 12% of r²SCAN's value."}, "rates": {"about": "Each is log₁₀ of a rate in s⁻¹, as ν exp(−E/kT) with that functional's energy. ν is 4.5 THz, the frequency in a sine-shaped well of the limiting hop's r²SCAN height, length and mass. That leaves out the entropy and the number of equivalent hops, which can add two or more decades, and an error of 0.1 eV is 0.75 decades at 400 °C.", "one pair's passages over the highest saddle": {"100 °C": {"r²SCAN": -41.5, "PBEsol": -43.8, "RPBE": -37.1, "optB86b-vdW": -42.4}, "400 °C": {"r²SCAN": -17.4, "PBEsol": -18.6, "RPBE": -14.9, "optB86b-vdW": -17.9}, "800 °C": {"r²SCAN": -6.2, "PBEsol": -7.0, "RPBE": -4.6, "optB86b-vdW": -6.5}}}, "the lowest form, in r²SCAN": {"form": "The guest is on a site of Zr, 0.01 Å from its centre. Empty site: Zr (4.6 Å from the guest).", "guest's nearest atoms' distances, Å": {"N": [2.0, 2.13, 2.18, 2.18, 2.18, 2.18]}, "guest's Bader charge, e": 2.51, "guest's Bader volume, Å³": 3.8, "guest's moment, μB": 0.0, "relaxation volume, Å³": -8.8, "atoms around the guest (x y z from it, Å)": "N 2.00 0.00 0.00; N -2.13 0.00 0.00; N -0.01 0.00 -2.18; N -0.01 -2.18 0.00; N -0.01 2.18 0.00; N -0.01 0.00 2.18; Zr -0.01 2.28 -2.27; Zr 2.31 0.00 -2.24; Zr -0.01 -2.27 2.28; Zr 2.31 -2.24 0.00; Zr -0.01 -2.28 -2.28; Zr 2.31 2.24 0.00; Zr 2.31 0.00 2.24; Zr -0.01 2.28 2.28; Zr -2.28 2.29 0.00; Zr -2.28 0.00 2.29; Zr -2.29 0.00 -2.28; Zr -2.29 -2.29 0.00"}, "the highest saddle, in r²SCAN": {"on a hop in which": "an atom of Zr moves 3.09 Å", "that atom's nearest atoms' distances, Å": {"N": [1.98, 2.05, 2.21, 2.22]}, "guest's nearest atoms' distances, Å": {"N": [1.9, 2.04, 2.04, 2.18, 2.22]}, "guest's Bader charge, e": 2.43, "guest's Bader volume, Å³": 4.0, "guest's moment, μB": 0.0, "relaxation volume, Å³": -0.1, "atoms around the guest (x y z from it, Å)": "N -0.12 -1.89 0.11; N 2.01 0.32 0.10; N -0.11 0.33 -2.01; N -0.19 0.37 2.14; N -2.18 0.37 0.18; Zr -1.21 2.09 1.18; N 0.09 2.85 -0.10; Zr 2.21 -1.98 0.12; Zr -0.13 -1.98 -2.22; Zr 2.16 0.36 -2.17; Zr -0.14 -1.94 2.44; Zr -2.45 -1.94 0.12; Zr 2.11 0.40 2.39; Zr -2.40 0.40 -2.12; Zr 2.20 2.65 0.15; Zr -0.15 2.65 -2.21"}, "path": {"about": "Energies here are r²SCAN's with the quicker settings, over form A, which is the lowest with the final ones. These hops can be repeated without end, and each round advances the guest by 1.62 Å along [1 -1 0] on average.", "forms": {"A": {"energy, eV": 0.0, "form": "The guest is on a site of Zr, 0.01 Å from its centre. Empty site: Zr (4.6 Å from the guest)."}, "B": {"energy, eV": 0.43, "form": "The guest is on a site of Zr, 0.24 Å from its centre. Empty site: Zr (3.0 Å from the guest)."}}, "hops": [{"from": "B", "to": "B", "in which": "an atom of Zr moves 3.09 Å", "top, eV": 4.09}, {"from": "B", "to": "B", "in which": "the guest moves 2.75 Å", "top, eV": 1.87}]}, "run_times": ["r²SCAN relaxation of the perfect supercell, in our DFT code (128 atoms): 57 s on 16 vCPUs (AMD EPYC).", "r²SCAN single points at the full cutoff, on the fine mesh with a search for lower electronic states, and on the coarse mesh, in our DFT code, 6 runs (127 to 128 atoms): 792 to 2,045 s each on 16 vCPUs (AMD EPYC, Intel Xeon).", "single points in PBEsol, RPBE, optB86b-vdW, in our DFT code, 4 runs (127 to 128 atoms): 121 to 430 s each on 8 vCPUs (AMD EPYC).", "relaxations of a reference crystal or molecule in each functional, in our DFT code, 8 runs (1 to 2 atoms): 6 to 23 s each on 8 vCPUs (AMD EPYC, Intel Xeon).", "a search for forms and paths with the learned potential PET-OMat-S 1.0, which only proposes structures (127 atoms): 282 s on 8 vCPUs (AMD EPYC).", "a stretch of the search for the lowest path, which is many r²SCAN relaxations and elastic bands, in our DFT code (127 atoms): 937 s on 16 vCPUs (AMD EPYC).", "single points in HSE06, in our DFT code (127 atoms): 47 s on one H200.", "a search for single sites' forms with the learned potential PET-OMat-S 1.0, which only proposes structures, 2 runs (127 to 128 atoms): 75 to 369 s each on 4 vCPUs (AMD EPYC).", "r²SCAN relaxations of one site, in our DFT code, 2 runs (127 to 128 atoms): 60 to 63 s each on 8 vCPUs (AMD EPYC)."]}